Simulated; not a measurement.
{"formula": "Rb2Mg2TeO6", "space_group": "C2/m", "property": "effective masses", "method": {"name": "r²SCAN without spin–orbit coupling or phonons, as the bare bands' conductivity masses, averaged over each edge's carriers at 300 K", "program": "The DFT code and BoltzTraP2 26.3.1", "known_error": "We have no test on bands as narrow as its holes', whose masses depend strongly on the functional, and whose real carriers often hop as small polarons, while in our tests the electrons' masses of 12 semiconductors were 8% off HSE06's."}, "notes": ["A carrier's mass is the harmonic mean over directions.", "The distance to the next band is the least at one k-point, among the states within 0.1 eV of the edge.", "Coordinates of k are in the reciprocal axes of the conventional cell.", "The remaining notes are on the crystal's structure and ground state.", "The gap in r²SCAN is typically 20 to 30% too narrow, by our tests."], "values": {"electron_mass_mₑ": 0.49, "electron_masses_by_direction_mₑ": {"at 7° from the normal to the bc plane": 0.44, "along b": 0.46, "at 7° from c": 0.58}, "electron_density_of_states_mass_mₑ": 0.48, "effective_density_of_conduction_states_at_300_K_per_cm3": 8.3e+18, "conduction_bottom_at": "Γ", "distance_to_the_next_conduction_band_eV": 2.15, "hole_mass_mₑ": 5.3, "hole_masses_by_direction_mₑ": {"along b": 3.5, "at 10° from a": 4.7, "at 10° from the normal to the ab plane": 14}, "hole_density_of_states_mass_mₑ": 5.5, "effective_density_of_valence_states_at_300_K_per_cm3": 3.2e+20, "valence_top_at": "zone-boundary point k = (0, 1, 0)", "distance_to_the_next_valence_band_eV": 0.13}, "structure": {"cell": {"a": 5.399, "b": 9.236, "c": 6.832, "beta": 107.68}, "sites": [["Rb", "4g", 0, 0.1713, 0], ["Mg", "4h", 0, 0.3347, 0.5], ["Te", "2c", 0, 0, 0.5], ["O", "4i", 0.2464, 0, 0.3427], ["O", "8j", 0.2121, 0.1547, 0.6614]], "relaxed_in": "r²SCAN", "starting_structure": "a calculated one from the Alexandria database"}, "ground_state": {"method": "r²SCAN", "program": "dft", "energy_above_hull_meV_per_atom": 0, "magnetic_order": "none"}, "run_times": {"this_property": ["r²SCAN single point with band energies, 2 runs (11 atoms, 63 k-points): 10 s (bands at 18 k-points) and 17 s (bands at 88 k-points) on 4 vCPUs (Intel Xeon).", "r²SCAN single point with band energies, 4 runs (11 atoms, 63 k-points): from 7 s (bands at 157 k-points) to 30 s (bands at 297 k-points) on 16 vCPUs, summing to 76 s.", "BoltzTraP2, band interpolation and Boltzmann transport (11 atoms, 4 bands, 520 irreducible k-points): 24 s on 4 vCPUs (AMD EPYC).", "Together these used 24 vCPU-minutes."]}}